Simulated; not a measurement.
{"formula": "Sr2Au3Sb", "space_group": "Fmmm", "property": "Mössbauer parameters", "of": {"nucleus": "197Au"}, "method": {"name": "r²SCAN", "program": "dft", "known_error": "Those of linear gold(I) were 11 to 38% too small, and those of square-planar gold(III) up to 1.9 mm/s off, most of all where the measured one is near zero."}, "notes": ["Spin–orbit coupling is left out, which can move the gradients at and beside Au and Sb. In our tests it moved some heavy elements' by next to nothing, and Bi's in Bi₂Se₃ by over half.", "The line was fitted to shifts from −1.47 to +2.45 mm/s, so one outside that range may be further off."], "structure": {"cell": {"a": 8.211, "b": 9.533, "c": 16.496}, "sites": [["Sr", "8f", 0.25, 0.25, 0.25], ["Sr", "8g", 0.2352, 0, 0], ["Au", "8i", 0, 0, 0.1676], ["Au", "16m", 0, 0.2492, 0.0833], ["Sb", "8i", 0, 0, 0.336]], "relaxed_in": "r²SCAN", "starting_structure": "a calculated one from the Alexandria database"}, "values": {"sites": {"Au1": {"isomer_shift_mm_per_s": null, "quadrupole_splitting_mm_per_s": 3.65, "Vzz_1e21_V_per_m2": 33.6, "asymmetry": 0.38, "Vzz_axis": "along a"}, "Au2": {"isomer_shift_mm_per_s": null, "quadrupole_splitting_mm_per_s": 4.25, "Vzz_1e21_V_per_m2": 39.1, "asymmetry": 0.38, "Vzz_axis": "along a"}}}, "ground_state": {"method": "r²SCAN", "program": "dft", "energy_above_hull_meV_per_atom": 43, "magnetic_order": "none"}, "notes_on_the_results": {"notes": ["The parameters are for atoms at rest. Velocities are for the γ ray of 77.3 keV. The splitting has the sign of eQVzz, for the ground level's tabulated quadrupole moment Q of +547 mb (Stone, IAEA, INDC(NDS)-0833, 2021). A site's number counts its element's sites in the structure's order.", "At Au1 the isomer shift comes out as +4.32 mm/s.", "At Au2 the isomer shift comes out as +4.43 mm/s.", "By Löwdin's projections in the DFT code, Au1's d orbitals hold 9.72 electrons, and dxy + dx²−y² − (dxz + dyz)/2 − dz² is −0.04, with z along the axis of Vzz; Au2's d orbitals hold 9.72 electrons, and dxy + dx²−y² − (dxz + dyz)/2 − dz² is −0.04, with z along the axis of Vzz. These counts move charge from anions to cations, so they compare only between sites with like neighbours, and to about 0.03 electron. A positive imbalance makes Vzz more positive, but uneven p orbitals, which aren't counted, often outweigh it.", "The isomer shift is against a source in Pt, from the density at the nucleus by a straight line that is fitted to the measured shifts of 12 sites. It misses those by nearly a fifth of their range, so the shift isn't given as a value."]}, "run_times": {"this_property": ["r²SCAN single point with electric field gradients (12 atoms, 600 k-points): 91 s on 4 vCPUs (Intel Xeon).", "r²SCAN single point with electric field gradients on a coarser k-mesh as a check (12 atoms, 252 k-points): 87 s on 4 vCPUs (Intel Xeon).", "r²SCAN single point (12 atoms, 252 k-points): 37 s on 4 vCPUs (AMD EPYC).", "Together these used 14 vCPU-minutes."]}}